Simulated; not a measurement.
{"formula": "Pb4ZrTi3O12", "space_group": "I4mm", "property": "point defect", "of": {"defect": "interstitial H"}, "method": {"name": "HSE06 supercell at one k-point, with the atoms held where r²SCAN left them after a search in PBEsol, and corrected for its size", "program": "VASP 6.6.1, with our DFT code for the band gap and the permittivities, and pydefect 0.10.1 for the correction", "known_error": "Hydrogen's levels were 0.09 eV from measured ones on average in eight semiconductors, though in wide gaps it came out deep where a shallow state is also seen."}, "notes": ["Charges from +1 to −1 were calculated, in a supercell of 80 atoms whose images lie 11.1 Å apart. There, at one mean-value k-point, away from Γ, VASP relaxed twelve defect structures with PBEsol, and then, with r²SCAN, the best at each charge that the defect held. A relaxation stops, often at its first step in the second functional, once it is predicted to gain under 4 meV more in the first or 8 meV in the second, and that gain is counted. One that runs out of steps may have up to 50 meV left. The size correction (after Kumagai and Oba) uses a static permittivity of 20 to 99 by axis.", "Only its likeliest places were calculated, so a lower one may have been missed. Only the nearest neighbours are listed, so longer bonds may be left out.", "The remaining notes are on the crystal's structure and ground state.", "The gap in r²SCAN is typically 20 to 30% too narrow, by our tests."], "caution": "Some of these results are doubtful; see the notes after them.", "structure": {"cell": {"a": 7.869, "c": 8.669}, "sites": [["Pb", "8c", 0.241, 0.241, 0], ["Zr", "2a", 0, 0, 0.2853], ["Ti", "2a", 0, 0, 0.7703], ["Ti", "4b", 0, 0.5, 0.2744], ["O", "2a", 0, 0, 0.0594], ["O", "2a", 0, 0, 0.5675], ["O", "4b", 0, 0.5, 0.0734], ["O", "8d", 0.2482, 0, 0.8185], ["O", "8d", 0.2601, 0, 0.3261]], "relaxed_in": "r²SCAN", "starting_structure": "an ordered model of a disordered alloy, made by putting other elements into a structure from the Materials Project or the Crystallography Open Database and relaxing it with the learned potential PET-OMat"}, "values": {"host_band_gap_eV": 3.33, "stable_charges": [1, 0, -1], "transition_levels": [{"charges": "+1/0", "above_valence_band_eV": 2.96, "below_conduction_band_eV": 0.37}, {"charges": "0/-1", "above_valence_band_eV": 3.11, "below_conduction_band_eV": 0.22}]}, "ground_state": {"method": "r²SCAN", "program": "our DFT code", "energy_above_hull_meV_per_atom": 17, "magnetic_order": "none"}, "notes_on_the_results": {"notes": ["VASP then ran HSE06 on four of the defect's structures and on the perfect cell, with the atoms held. Those are the states that were stable in r²SCAN or might become so, and the hybrid hasn't tested any other charge. The valence-band top is the perfect cell's highest level, moved by r²SCAN's step from its k-point to the true top, and the gap of 3.3 eV is HSE06's by our DFT code. These values leave out spin–orbit coupling, which narrows the ground state's gap by 0.02 eV.", "As the Fermi level rises through the gap, the defect's charge goes from +1 to 0, then −1. (+1/0) lies 2.96 eV above the valence-band top and 0.37 eV below the conduction-band bottom. (0/−1) lies 3.11 eV above the valence-band top and 0.22 eV below the conduction-band bottom.", "Counting from the valence-band top, the study from r²SCAN's energies, in the same gap, has (+1/−1) at 2.87 eV.", "At a charge of +1, it has 1 O at 0.97 Å. At a charge of 0, with one unpaired electron and 82% of the atoms' spin on one Ti, it has 1 O at 0.97 Å. At a charge of −1, it has 1 Zr at 1.92 Å, 1 Pb at 1.93 Å and 2 O at 2.14 to 2.19 Å.", "At a charge of 0, HSE06 leaves a force of 0.9 eV/Å, net of any in the perfect cell, on an atom, so that state might gain up to some tenths of an eV by relaxing.", "The charge 0 is stable by only 0.07 eV, which is within this method's error, so it may not be stable at all. In such a compound of Pb and Ti, HSE06's gap may be too wide as well as too narrow, and the levels' depths err with it."]}, "run_times": {"this_property": ["Our DFT code, r²SCAN single point (20 atoms, 32 k-points): 10 s on 4 vCPUs (AMD EPYC).", "Our DFT code, HSE06 single point (20 atoms, 32 k-points): 41 s on 16 vCPUs (AMD EPYC).", "Our DFT code, r²SCAN single point with band energies (20 atoms, 4×4×4 k-mesh, bands at 4 k-points): 15 s on 4 vCPUs (AMD EPYC).", "Our DFT code, r²SCAN DFPT Γ-point phonons, permittivity and Born charges with their ground state (20 atoms, 75 k-points, 75-point k-mesh for the density and further k-points of its own for the field's response): 69 s on 16 vCPUs (AMD EPYC).", "Our DFT code, r²SCAN DFPT Γ-point phonons with their ground state (20 atoms, 6×6×6 k-mesh): 2.3 min on 16 vCPUs (AMD EPYC).", "pydefect, finite-size charge corrections, 17 runs: 2 to 6 s each on 4 vCPUs, summing to 48 s.", "Its runs, timed or not, include those on the perfect crystal, and the semilocal search for the defect's structures."]}}